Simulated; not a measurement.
{"formula": "Ba2HgS5", "space_group": "Pnma", "property": "the gap and the moments in a hybrid functional", "method": {"name": "a hybrid functional, starting from the crystal as relaxed in r²SCAN+rVV10", "program": "dft", "settings": {"hybrid": "B3LYP"}, "run_in": "B3LYP", "as_run": ["The DFT code calculated the crystal as relaxed in r²SCAN+rVV10, with no atom moved, in B3LYP, which has 20% exact exchange at every range, with parameters fitted to molecules."], "in_general": "Bands and any moments are made self-consistent in the hybrid from the ground state's magnetic order, with atoms held and without spin–orbit coupling. The less a crystal screens, the more exact exchange it needs. In our tests against 125 nonmagnetic solids' measured gaps, HSE06 was mostly nearer where PBE0 gave under 5 eV, which averaged 0.5 too wide. PBE0 was nearer above. Beyond 6.5 eV both fell short. The DFT code gives the levels and the moments, and our own scripts find the band edges among them."}, "notes": ["The DFT code calculated the crystal as relaxed in r²SCAN+rVV10, with no atom moved, in B3LYP, which has 20% exact exchange at every range, with parameters fitted to molecules."], "values": {"band_gap_by_B3LYP_in_eV": 3.08}, "structure": {"cell": {"a": 12.203, "b": 8.611, "c": 8.334}, "sites": [["Ba", "8d", 0.1878, 0.0067, 0.1431], ["Hg", "4c", 0.4915, 0.25, 0.9845], ["S", "4c", 0.1771, 0.25, 0.4448], ["S", "4c", 0.3056, 0.25, 0.9097], ["S", "4c", 0.4725, 0.25, 0.4296], ["S", "8d", 0.068, 0.5499, 0.8024]], "relaxed_in": "r²SCAN+rVV10", "starting_structure": "a measured one from the Crystallography Open Database"}, "notes_on_the_results": {"notes": ["Band gap (B3LYP): 3.08 eV, direct, at a point near k = (0, 0, 0.4). r²SCAN+rVV10's own gap is 1.90 eV, and direct. Here k is in the reciprocal axes of the conventional cell."]}, "run_times": {"this_calculation": ["B3LYP single point with band energies (32 atoms, 12 k-points, bands at 7 k-points): 38 s on 32 vCPUs (AMD EPYC)."]}}